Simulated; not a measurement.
{"reaction": "ZrCl3(NCO) → ZrCl3 + NCO", "what": "Loss of NCO from trichloro(isocyanato)zirconium as a radical, in the gas", "ligands": {"NCO": "isocyanato"}, "about": "Each species is calculated as one uncharged molecule in vacuum, in its lowest form found, whatever its form in a real solid, liquid or vapour. Molecules are chosen to fill series, and some have never been made.", "series": ["Loss of NCO from MCl3(NCO) as a radical, in the gas", "Loss of X from ZrCl3X as a radical, in the gas", "Loss of NCO from Zr(NCO)Z3 as a radical, in the gas"], "method": {"program": "The DFT code, in Gaussian basis sets, with all electrons and scalar relativity (X2C).", "structures": "Shapes, conformers and spins were searched with the learned potential OrbMol-v2. The lowest few of each spin were then relaxed in PBE0-D3(BJ), which also gave the harmonic vibrations. That used x2c-TZVPPall on C and H, and the energies' basis on other atoms.", "energies": "Single points on those structures, each with a search for lower electronic states, in x2c-TZVPPall (quadruple zeta from K on) with added diffuse functions, and with no counterpoise correction. Open shells are unrestricted, and so is a singlet where that lowers it. Each species has the spin that is lowest in ωB97M-V, which is the main method. ωB97M(2) is a double hybrid. Its second-order term can fail badly for a partly filled d shell, above all in the first row.", "CCSD(T)": "On restricted Hartree–Fock orbitals, in x2c-TZVPPall, plus MP2's change on going to x2c-QZVPPall with added diffuse functions. Hf to Hg instead have cc-pwCVTZ-PP and cc-pwCVQZ-PP, with core potentials. The valence is correlated, with any shells just under it, and the rest is frozen. It isn't extrapolated to a complete basis.", "thermal_terms": "An ideal gas at 1 bar, of rigid rotors with PBE0-D3(BJ)'s unscaled harmonic vibrations. The entropy of modes under about 100 cm⁻¹ is damped by Grimme's formula. Only one conformer counts, so entropies and free energies of floppy molecules are rough. All the methods share these terms, and the spin–orbit shift.", "charges_and_bond_orders": "Intrinsic charges and spin populations come from the DFT code's own form of intrinsic atomic orbitals, and bond orders are Wiberg–Mayer indices in similar orbitals.", "spin_orbit_coupling": "Its shift is that of self-consistent two-component PBE0, in a triple-zeta basis with spin–orbit core potentials on heavy atoms. A light degenerate radical has its first-order lowering instead, and a free F, Cl or Br atom has its hydride's shift plus that lowering (an atom's from the DFT code's built-in PBE atom)."}, "check_against_measurements": "This reaction counts as unchecked, as the check had too few cases like it. On 30 measured transition metals' bond enthalpies (nearly all to F, Cl or methyl, and none of them to Zr or Hf), ωB97M-V is off by a mean of 18 kJ/mol (4.8%), and passes the marks that were set beforehand.", "check_of_the_search": "Of 139 random reactions that were searched again, with 2.5 times the effort and other random starts, 0 of 263 species and 2 of 32 saddles came out over 4 kJ/mol lower. The largest fall in a barrier was 41 kJ/mol (13%). The reaction enthalpies moved by a mean of 0.1 kJ/mol (0.04%). That leaves out 1 whose repeat hadn't ended.", "products_less_reactants": {"enthalpy_at_298_K_kJ_per_mol": {"ωB97M-V": 480.9, "PBE0-D3(BJ)": 483.4, "r²SCAN-D4": 481.0, "ωB97M(2)": 488.6, "CCSD(T)": 484.6}, "agreement": "The 5 values agree on its sign. They span 8 kJ/mol, or 2% of ωB97M-V's.", "its_parts_kJ_per_mol": {"ωB97M-V electronic energy": 489.8, "spin–orbit shift": -0.7, "PBE0-D3(BJ) zero-point energy": -9.4, "heating to 298 K": 1.2}, "PBE0-D3(BJ)_entropy_at_298_K_J_per_mol_K": 164, "ωB97M-V_Gibbs_energy_at_1_bar_kJ_per_mol": {"298 K": 432, "500 K": 398, "700 K": 364}, "D3(BJ)_dispersion's_part_of_PBE0's_value_kJ_per_mol": 8.8}, "the_broken_bond_in_PBE0-D3(BJ)": {"ligand": "NCO", "distances_Å": {"Zr–N": 2.001}, "bond_order": 0.92, "relaxed_force_constant_N_per_m": 330, "ligand's_intrinsic_charge_e": -0.37, "ligand's_Bader_charge_e": -0.62, "electronic_energy_to_part_the_unrelaxed_fragments_kJ_per_mol": 515, "their_relaxation_afterwards_kJ_per_mol": {"the rest": -22, "the ligand": -2}}, "ceilings_on_the_rate": {"method": "A rough ceiling, as no path was searched: the equilibrium constant, times the rate at which the two products would rejoin if every collision of hard spheres 5 Å across did so, and at most kT/h. A barrier to rejoining, a change of spin or the need to line up makes the real rate lower, perhaps by powers of ten. It's the forward rate alone, in the high-pressure limit, so a small molecule at a reactor's pressure can be far slower, and a surface far faster. The rates aren't checked against measurements, and an error of 10 kJ/mol changes one 8-fold at 300 °C. The methods share their entropies, whose error can be tenfold too, and isn't in the spread.", "200 °C": {"log10_of_the_rate_per_s": {"ωB97M-V": -34.6, "PBE0-D3(BJ)": -34.9, "r²SCAN-D4": -34.6, "ωB97M(2)": -35.4, "CCSD(T)": -35.0}, "spread_across_methods_in_powers_of_ten": 0.8, "in_ωB97M-V": {"set_by": "the products' parting", "ΔH_kJ_per_mol": 480, "log10_of_the_prefactor_of_exp(−ΔH/RT)_per_s": 18.3}}, "300 °C": {"log10_of_the_rate_per_s": {"ωB97M-V": -25.3, "PBE0-D3(BJ)": -25.6, "r²SCAN-D4": -25.3, "ωB97M(2)": -26.0, "CCSD(T)": -25.7}, "spread_across_methods_in_powers_of_ten": 0.7, "in_ωB97M-V": {"set_by": "the products' parting", "ΔH_kJ_per_mol": 479, "log10_of_the_prefactor_of_exp(−ΔH/RT)_per_s": 18.3}}, "400 °C": {"log10_of_the_rate_per_s": {"ωB97M-V": -18.8, "PBE0-D3(BJ)": -19.0, "r²SCAN-D4": -18.9, "ωB97M(2)": -19.4, "CCSD(T)": -19.1}, "spread_across_methods_in_powers_of_ten": 0.6, "in_ωB97M-V": {"set_by": "the products' parting", "ΔH_kJ_per_mol": 478, "log10_of_the_prefactor_of_exp(−ΔH/RT)_per_s": 18.2}}}, "species": [{"species": "ZrCl3(NCO)", "name": "trichloro(isocyanato)zirconium", "formula": "CCl3NOZr", "spin": "singlet", "starts_relaxed": {"by the learned potential": 24, "by DFT, until clearly higher": 3}, "in_PBE0-D3(BJ)": {"bonds_to_the_centre": [{"ligand": "Cl", "count": 3, "distances_Å": {"Zr–Cl": 2.323}, "bond_order": 1.05, "relaxed_force_constant_N_per_m": 245, "ligand's_intrinsic_charge_e": -0.33}, {"ligand": "NCO", "count": 1, "distances_Å": {"Zr–N": 2.001}, "bond_order": 0.92, "relaxed_force_constant_N_per_m": 330, "ligand's_intrinsic_charge_e": -0.37}], "angles_degrees": {"Cl–Zr–Cl": [110], "Cl–Zr–N": [109]}, "centre's_charge_e": {"intrinsic": 1.36, "Bader": 2.44}, "dipole_moment_D": 0.19, "highest_filled_level_eV": -9.39, "orbital_gap_eV": 6.72, "zero_point_energy_kJ_per_mol": 44.7, "entropy_at_298_K_J_per_mol_K": 410, "strongest_harmonic_infrared_bands_[cm⁻¹,km/mol]": [[425, 246], [437, 175], [651, 52], [1470, 143], [2347, 2211]], "atoms_Å": "Zr 0.000 0.000 0.000; Cl 0.093 -1.270 -1.942; Cl 0.380 2.237 -0.495; Cl -2.075 -0.248 1.013; O 3.097 -1.372 2.755; C 2.275 -1.010 2.022; N 1.419 -0.634 1.261"}}, {"species": "ZrCl3", "name": "zirconium trichloride", "formula": "Cl3Zr", "spin": "doublet", "⟨S²⟩_in_ωB97M-V": 0.751, "starts_relaxed": {"by the learned potential": 16, "by DFT, until clearly higher": 5}, "in_PBE0-D3(BJ)": {"bonds_to_the_centre": [{"ligand": "Cl", "count": 3, "distances_Å": {"Zr–Cl": 2.327}, "bond_order": 1.03, "relaxed_force_constant_N_per_m": 235, "ligand's_intrinsic_charge_e": -0.36}], "angles_degrees": {"Cl–Zr–Cl": [120]}, "centre's_charge_e": {"intrinsic": 1.07, "Bader": 1.92}, "centre's_intrinsic_spin_population": 1.05, "dipole_moment_D": 0.0, "highest_filled_level_eV": -6.25, "orbital_gap_eV": 3.61, "zero_point_energy_kJ_per_mol": 8.6, "entropy_at_298_K_J_per_mol_K": 342, "strongest_harmonic_infrared_bands_[cm⁻¹,km/mol]": [[423, 245]], "atoms_Å": "Zr 0.000 0.000 0.000; Cl 0.529 -2.262 0.126; Cl -2.108 0.664 -0.728; Cl 1.581 1.598 0.600"}}, {"species": "NCO", "name": "the neutral radical of the isocyanato ligand", "formula": "CNO", "smiles": "[N]=C=O", "spin": "doublet", "⟨S²⟩_in_ωB97M-V": 0.764}], "run_times": ["search over shapes, conformers and spins, with the learned potential OrbMol-v2, 3 runs (3 to 7 atoms): 10 to 31 s each on 4 vCPUs (AMD EPYC).", "PBE0-D3(BJ) relaxations and vibrations, in the DFT code, 3 runs (3 to 7 atoms): 67 to 752 s each on 4 vCPUs (AMD EPYC, Intel Xeon).", "single points in four functionals, with PBE0's charges and bond orders, in the DFT code, 3 runs (3 to 7 atoms): 20 to 128 s each on 4 vCPUs (AMD EPYC).", "PBE0 single points without and with spin–orbit coupling, in the DFT code, 3 runs (3 to 7 atoms): 14 to 27 s each on 4 vCPUs (AMD EPYC).", "CCSD(T) in a triple-zeta basis, and MP2 in a quadruple-zeta one, in the DFT code (7 atoms): 69 s on 16 vCPUs (AMD EPYC).", "CCSD(T) in a triple-zeta basis, and MP2 in a quadruple-zeta one, in the DFT code (4 atoms): 82 s on 8 vCPUs (AMD EPYC).", "CCSD(T) in a triple-zeta basis, and MP2 in a quadruple-zeta one, in the DFT code (3 atoms): 20 s on 4 vCPUs (AMD EPYC).", "PBE0-D3(BJ) single points of the two unrelaxed fragments, in the DFT code (4 atoms): 15 s on 4 vCPUs (AMD EPYC)."]}